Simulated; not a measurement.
{"formula": "Ca10(CO3)(PO4)6", "space_group": "P1", "property": "refractive index and optical absorption", "method": {"name": "r²SCAN by independent particles, moved to HSE06's gap, without excitons, local fields, phonons or spin–orbit coupling", "program": "dft", "known_error": "In our tests on 54 crystals with direct gaps over 1.2 eV, it missed the refractive index measured below the gap by 3% on average, while Abbe numbers were about a quarter too high, and absorption near the edge was often only half the measured."}, "notes": ["The onsets share the error of HSE06's gap. In our tests on 19 crystals other than halides to which it gave over 6 eV, HSE06 missed the measured gap, mostly an edge of absorption, by 0.65 eV on average, and was usually too narrow.", "The remaining notes are on the crystal's structure and ground state.", "The gap in r²SCAN is typically 20 to 30% too narrow, by our tests."], "values": {"refractive_index_at_long_wavelengths": 1.66, "electronic_permittivity": 2.76, "refractive_index_at_589_nm": 1.67, "refractive_index_at_589_nm_by_polarisation": {"at 20° from b": 1.66, "at 32° from a": 1.68, "at 56° from c": 1.68}, "birefringence_at_long_wavelengths": 0.015, "birefringence_at_589_nm": 0.016, "abbe_number": 72, "onset_of_direct_absorption_at_1_per_μm_eV": 7.52, "onset_above_band_gap_eV": 0.46, "onset_of_direct_absorption_at_10_per_μm_eV": 8.43, "direct_absorption_at_589_nm_per_μm": 0, "efficiency_of_an_ideal_solar_cell_0.5_μm_thick_by_direct_absorption_percent": 0.0}, "measured": ["Measured on Ca10(PO4)6(CO3) (apatite): refractive index 1.65 (average index).", "Measured on Ca10(PO4)6CO3 (podolite): refractive index 1.63 (single crystal, at 589 nm)."], "structure": {"cell": {"a": 6.854, "b": 9.375, "c": 9.631, "alpha": 61.23, "beta": 89.21, "gamma": 88.99}, "sites": [["Ca", "1a", 0, 0, 0], ["Ca", "1a", 0.0024, 0.7026, 0.5432], ["Ca", "1a", 0.0038, 0.4707, 0.2615], ["Ca", "1a", 0.2529, 0.0545, 0.6037], ["Ca", "1a", 0.2696, 0.393, 0.9205], ["Ca", "1a", 0.5121, 0.9667, 0.2779], ["Ca", "1a", 0.5136, 0.4456, 0.5399], ["Ca", "1a", 0.5204, 0.7418, 0.0041], ["Ca", "1a", 0.7461, 0.0631, 0.5784], ["Ca", "1a", 0.7724, 0.3968, 0.9435], ["C", "1a", 0.2687, 0.7244, 0.2621], ["P", "1a", 0.008, 0.0829, 0.2965], ["P", "1a", 0.0051, 0.3143, 0.639], ["P", "1a", 0.0192, 0.7489, 0.8642], ["P", "1a", 0.507, 0.1254, 0.8873], ["P", "1a", 0.5057, 0.3582, 0.2286], ["P", "1a", 0.511, 0.6925, 0.667], ["O", "1a", 0.0016, 0.1947, 0.1154], ["O", "1a", 0.0017, 0.3904, 0.7496], ["O", "1a", 0.025, 0.5626, 0.9298], ["O", "1a", 0.1116, 0.6596, 0.3394], ["O", "1a", 0.1896, 0.9716, 0.3502], ["O", "1a", 0.2053, 0.3321, 0.5589], ["O", "1a", 0.222, 0.8175, 0.8556], ["O", "1a", 0.26, 0.8265, 0.1165], ["O", "1a", 0.2981, 0.1345, 0.9403], ["O", "1a", 0.3196, 0.6164, 0.6518], ["O", "1a", 0.3262, 0.4722, 0.175], ["O", "1a", 0.4396, 0.6904, 0.326], ["O", "1a", 0.4984, 0.88, 0.5841], ["O", "1a", 0.5068, 0.2432, 0.4087], ["O", "1a", 0.516, 0.0612, 0.7663], ["O", "1a", 0.5083, 0.2583, 0.1382], ["O", "1a", 0.5501, 0.6158, 0.8473], ["O", "1a", 0.5785, 0.303, 0.8103], ["O", "1a", 0.6393, 0.014, 0.0287], ["O", "1a", 0.6759, 0.6399, 0.5913], ["O", "1a", 0.6887, 0.4666, 0.1744], ["O", "1a", 0.8287, 0.9712, 0.353], ["O", "1a", 0.8455, 0.3912, 0.5108], ["O", "1a", 0.8789, 0.7826, 0.9723], ["O", "1a", 0.9461, 0.8354, 0.6903], ["O", "1a", 0.9663, 0.1285, 0.7304], ["O", "1a", 1.0062, 0.1842, 0.3849]], "relaxed_in": "r²SCAN", "starting_structure": "a calculated one from the Materials Project"}, "ground_state": {"method": "r²SCAN", "program": "dft", "energy_above_hull_meV_per_atom": 0, "magnetic_order": "none"}, "notes_on_the_results": {"notes": ["Every transition is moved up by 1.20 eV, which makes the least direct gap 7.08 eV, as in HSE06. The band gap in HSE06 is 7.06 eV, and without phonons nothing is absorbed between the two.", "The transition across r²SCAN's least direct gap, at Γ, is weak: its Kane energy 2|p|²/m is 0.04 eV, as a mean over polarisations. The first transition at that point whose mean Kane energy is 1 eV or more lies 1.34 eV higher.", "Direct absorption that is under 1 per μm, but can still matter in a thick piece, begins at the least direct gap of 7.08 eV.", "Some polarisation reaches 1 per μm at 7.46 eV, and at 7.76 eV all of them do, a spread of 0.30 eV. The first polarisation lies at 22° from a and the last at 13° from b, 82° apart. In between, the strongest absorption falls back to 1.9 per μm, at 7.65 eV.", "Up to 14 eV, the mean ε₂, smoothed by 0.1 eV, has a peak of 3.5 at 10.9 eV."]}, "run_times": {"this_property": ["HSE06 single point with band energies (44 atoms, 12 k-points, bands at 6 k-points): 55 s on 16 vCPUs (AMD EPYC).", "r²SCAN single point with independent-particle optics (44 atoms, 36 k-points, 327 bands, k·p interpolation between the k-points): 1.9 min on 16 vCPUs (AMD EPYC).", "r²SCAN single point with independent-particle optics (44 atoms, 36 k-points, 1 k-point for the optics, 135 empty bands): 50 s on 16 vCPUs (AMD EPYC).", "Together these used 58 vCPU-minutes."]}}